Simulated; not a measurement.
{"property": "how strain changes a hop's barrier", "host": "rock-salt TiN", "formula": "TiN", "defect": "an interstitial O", "symbol": "O_i", "method": "Plane-wave PAW DFT, in a supercell of 128 sites with 4×4×4 k-points, Methfessel–Paxton smearing of 0.2 eV and the defect's own symmetry, at 0 K and without vibrations, dispersion or spin–orbit coupling. The starts are the lowest form and the highest saddle of the lowest path for long-range travel that a search with elastic bands had found in r²SCAN, without strain and with an older build. PBEsol relaxed the atoms to 0.005 eV/Å without strain, and to 0.01 at each strain of the series. The saddle, to twice those forces, came from a minimum-mode search on 2×2×2 k-points that tested its curvature and order once but not its ends, and was mostly followed by relaxations across that mode and our own Newton steps along it. r²SCAN and RPBE each moved the atoms again, without strain. Each method has its own lattice and elastic constants, and its cutoff's middle is 510 eV in PBEsol, 570 eV in r²SCAN and 510 eV in RPBE. Each relaxed cell was searched for lower electronic states of that symmetry. A strained one starts from the unstrained structure and magnetic order, so another form may come lower under strain. Dipoles come from the stress less the perfect supercell's, averaged over the defect's own symmetry.", "known_error": "This kind missed its check against measurements. The main methods missed five measured migration volumes, all small and four of them in metals, by 93% of their mean size on average, and one in its sign. PBEsol came within 15% on average of ten activation volumes of diffusion in Cu, Ag, Au and Al, but those are mostly the vacancy's formation. Five interstitials' anisotropies at rest in bcc metals came within 4% on average, though four were measured only as one range. No compound or saddle's anisotropy was checked. The k-mesh suits the barrier and the migration volume, in which its error mostly cancels, but is coarse for each state's own relaxation volume and dipole. ", "definitions": "Strain and stress are positive in tension. The conventional cell's a lies along x and its b in the plane of x and y, and tensors are listed as xx, yy, zz, yz, xz and xy. The elastic dipole is minus the formation energy's slope in the strain, with the atoms' chemical potentials fixed. The relaxation volume is that energy's slope in the pressure, where 1 Å³ is 6.24 meV/GPa. It's the crystal's change of volume at a fixed number of sites. An atom's listed neighbours are only its nearest, and may leave out bonds that are over about a tenth longer. The barrier is the saddle's energy over the lowest form's, which needn't lie beside it, and leaves out the defect's formation. The migration dipole is the saddle's less the mean over the lowest form's orientations, and a positive migration volume means that pressure raises the barrier. Under biaxial strain the crystal is a film on the named plane with a free face, and under uniaxial stress a bar along the named direction with free sides, both by linear elasticity.", "notes": [], "host_crystal": {"space_group": "Fm-3m", "a_b_c_Å": {"PBEsol": [4.204, 4.204, 4.204], "r²SCAN": [4.232, 4.232, 4.232], "RPBE": [4.274, 4.274, 4.274]}, "volume_per_atom_Å3": {"PBEsol": 9.29, "r²SCAN": 9.47, "RPBE": 9.76}, "bulk_modulus_GPa": {"PBEsol": 301, "r²SCAN": 296, "RPBE": 262}, "elastic_constants_in_PBEsol_GPa": {"C11": 644, "C12": 129, "C44": 173}}, "lowest_form": {"structure_in_PBEsol": {"point_group_within_0.04_Å": "-43m", "in_words": "One O lies between the sites, with 4 Ti at 1.88 Å.", "nearest_atoms_Å": ["O 0.00 0.00 0.00", "Ti -1.09 1.09 -1.09", "Ti -1.09 -1.09 1.09", "Ti 1.09 -1.09 -1.09", "Ti 1.09 1.09 1.09"]}, "Bader_charges_and_volumes_in_PBEsol": "O -1.08 e and 6.9 Å³; the perfect host's N -1.73 e and 10.8 Å³; the perfect host's Ti +1.73 e and 7.8 Å³", "elastic_dipole_eV": {"PBEsol": [21.0, 21.0, 21.0, 0.0, 0.0, 0.0], "r²SCAN": [21.4, 21.4, 21.4, 0.0, 0.0, 0.0], "RPBE": [20.3, 20.3, 20.3, 0.0, 0.0, 0.0]}, "relaxation_volume_Å3": {"PBEsol": 11.2, "r²SCAN": 11.6, "RPBE": 12.4}}, "saddle": {"structure_in_PBEsol": {"point_group_within_0.04_Å": "3m", "in_words": "One O lies between the sites, with 1 N at 1.64 Å and 3 Ti at 1.90 Å. The host's other largest moves are N by 0.48 Å.", "nearest_atoms_Å": ["O 0.00 0.00 0.00", "N 0.95 0.95 0.95", "Ti -1.61 0.72 0.72", "Ti 0.72 0.72 -1.61", "Ti 0.72 -1.61 0.72"]}, "Bader_charges_and_volumes_in_PBEsol": "O -0.94 e and 7.3 Å³", "elastic_dipole_eV": {"PBEsol": [22.1, 22.1, 22.1, 1.3, 1.3, 1.3], "r²SCAN": [22.8, 22.8, 22.8, 2.2, 2.2, 2.2], "RPBE": [21.8, 21.8, 21.8, 2.1, 2.1, 2.1]}, "relaxation_volume_Å3": {"PBEsol": 11.8, "r²SCAN": 12.3, "RPBE": 13.3}}, "hop": {"largest_moves_between_its_ends": "O by (-0.6, -0.6, -0.6) Å", "barrier_eV": {"PBEsol": 1.14, "r²SCAN": 1.3, "RPBE": 1.08}, "migration_dipole_eV": {"PBEsol": [1.2, 1.2, 1.2, 1.3, 1.3, 1.3], "r²SCAN": [1.4, 1.4, 1.4, 2.2, 2.2, 2.2], "RPBE": [1.4, 1.4, 1.4, 2.1, 2.1, 2.1]}, "migration_volume_Å3": {"PBEsol": 0.6, "r²SCAN": 0.8, "RPBE": 0.9}, "slopes_of_the_barrier": {"meV_per_%_of_biaxial_strain": {"(0 0 1)": {"PBEsol": -18, "r²SCAN": -22, "RPBE": -22}}, "meV_per_%_of_strain_under_uniaxial_stress": {"[1 0 0]": {"PBEsol": -8, "r²SCAN": -9, "RPBE": -9}}}, "classical_rates_with_an_assumed_prefactor_of_1e13_per_s": {"at_400_°C": {"log10_of_hops_per_s": {"PBEsol": 4.4, "r²SCAN": 3.2, "RPBE": 5.0}, "factor_at_1_GPa_of_pressure": {"PBEsol": 0.94, "r²SCAN": 0.92, "RPBE": 0.91}, "range_of_the_methods_in_decades": 1.7}}}, "agreement_of_the_methods": "Each of the defect's volumes and slopes has 3 methods. Of the 5 that aren't close to zero, they agree on every sign, and their range is a median 16% of the largest size.", "series_in_PBEsol": {"hydrostatic_pressure": {"volume_change_%": [-1.5, 0.0, 1.5], "pressure_GPa": [4.67, 0.0, -4.36], "lowest_form": {"mean_distance_from_O_to_its_4_nearest_Ti_Å": [1.872, 1.881, 1.89]}, "saddle": {"mean_distance_from_O_to_its_1_nearest_N_Å": [1.625, 1.64, 1.654]}, "barrier_eV": [1.159, 1.142, 1.125]}, "biaxial_strain_on_(0 0 1)": {"strain_%": [-2.0, -1.0, 0.0, 1.0, 2.0], "stress_GPa": [-16.43, -7.69, 0.0, 6.76, 12.67], "volume_change_per_unit_strain": 1.6, "lowest_form": {"mean_distance_from_O_to_its_4_nearest_Ti_Å": [1.871, 1.873, 1.881, 1.892, 1.907]}, "saddle": {"mean_distance_from_O_to_its_1_nearest_N_Å": [1.609, 1.624, 1.64, 1.658, 1.684]}, "barrier_eV": [1.107, 1.133, 1.142, 1.097, 1.035]}, "uniaxial_stress_along_[1 0 0]": {"strain_%": [-1.0, 0.0, 1.0], "stress_GPa": [-6.35, 0.0, 5.67], "volume_change_per_unit_strain": 0.67, "lowest_form": {"mean_distance_from_O_to_its_4_nearest_Ti_Å": [1.878, 1.881, 1.887]}, "saddle": {"mean_distance_from_O_to_its_1_nearest_N_Å": [1.638, 1.64, 1.644]}, "barrier_eV": [1.128, 1.142, 1.119]}}, "run_times": ["PBEsol relaxation and search for lower states of the perfect supercell, in the DFT code (128 atoms): 54 s on 32 vCPUs (AMD EPYC).", "PBEsol relaxation and search for lower states, in the DFT code (129 atoms): 238 s on 32 vCPUs (AMD EPYC).", "PBEsol relaxations and searches for lower states under strain of the perfect supercell, in the DFT code, 3 runs (128 atoms): 111 to 450 s each on 32 vCPUs (AMD EPYC).", "PBEsol relaxations and searches for lower states under strain, in the DFT code, 3 runs (129 atoms): 511 to 992 s each on 32 vCPUs (AMD EPYC).", "PBEsol saddle search, in the DFT code (129 atoms): 476 s on 32 vCPUs (AMD EPYC).", "PBEsol saddle search and search for lower states, in the DFT code (129 atoms): 490 s on 32 vCPUs (AMD EPYC).", "PBEsol saddle searches and searches for lower states under strain, in the DFT code, 3 runs (129 atoms): 770 to 3,176 s each on 32 vCPUs (AMD EPYC).", "r²SCAN relaxation and search for lower states of the perfect supercell, in the DFT code (128 atoms): 100 s on 32 vCPUs (AMD EPYC).", "r²SCAN relaxation and search for lower states, in the DFT code (129 atoms): 378 s on 32 vCPUs (AMD EPYC).", "r²SCAN saddle search and search for lower states, in the DFT code (129 atoms): 3,075 s on 32 vCPUs (AMD EPYC).", "RPBE relaxation and search for lower states of the perfect supercell, in the DFT code (128 atoms): 62 s on 32 vCPUs (AMD EPYC).", "RPBE relaxation and search for lower states, in the DFT code (129 atoms): 186 s on 32 vCPUs (AMD EPYC).", "RPBE saddle search and search for lower states, in the DFT code (129 atoms): 443 s on 32 vCPUs (AMD EPYC)."]}